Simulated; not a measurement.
{"material": "amorphous Sc₂O₃ on InAs", "family": "amorphous insulators on silicon, germanium and other cubic channels", "design": {"channel": "InAs", "host": "Sc", "guest": "Sc", "share": 0.1, "nitrogen": 0}, "what": "one periodic stack of amorphous Sc₂O₃ and InAs(001), with two interfaces", "formula": "In48Sc64As40O108", "method": "A stack is periodic, with two abrupt interfaces on InAs(001), and has no native oxide, interlayer, hydrogen or fixed charge. Both of the channel's faces end in In. The insulator has just enough extra anions to take the electrons of the faces' cut bonds. The insulator was melted and quenched between the faces by the learned potential PET-MAD, with every mass set to 25 u, under restraints that keep the channel whole, its back bonds free of anions, the anions apart and the film unpolarised. Then r²SCAN relaxed it for up to about eight steps at one k-point, with the channel's inner planes held, and lined up the two sides by the potentials at their atoms. The insulator's edges are medians over 6 cells of the glass alone, which PET-MAD quenched and r²SCAN relaxed. They are from PBE0 with 1/ε∞ of exact exchange, in one snapshot of PET-MAD's zero-point and 300 K vibrations. The channel's edges are HSE06's at r²SCAN's lattice, with the valence edge raised as spin–orbit coupling raises r²SCAN's. The code is our DFT code, but for the channel's lattice and spin–orbit shift and the glass's ε∞, which are VASP's.", "check_against_measurements": {"summary": "This method failed its check, against internal photoemission from one group on 12 channels and photoemission from seven groups on silicon. Between channels, a change in the insulator's conduction edge over the channel's valence edge was 0.68 eV off (root mean square), where 0.5 was allowed and predicting no change gives 0.70. A change of insulator was 0.69 eV off for electrons, against 0.64, and 0.87 for holes, against 0.92. Without silica, both were about twice as far off as predicting no change. Against internal photoemission, the conduction edges of insulators other than silica lay 0.5 eV too low on silicon, on average, and 0.5 eV too high on germanium. Barriers for holes were 0.7 eV too high on average, and Al₂O₃'s and HfO₂'s on silicon 0.9 to 2.3 eV too high. Nine of the alloy channels weren't compared, SiGe among them. The channel's gap, which the barrier for electrons subtracts, is unchecked, as are the density, the permittivity and the bonds.", "properties": {}}, "caveats": ["The potential feels no long-range field, and it sets where the ions near the interface end up, and so the interface's dipole. Melting eight pairs again in r²SCAN moved their mean barriers by up to 0.7 eV, and the standard errors leave that out.", "A stack has a gap if r²SCAN gives it over 0.3 eV at its one k-point. The others are averaged in, and the mean is unsound if they are the majority.", "By our own rule, a cell is partly crystallised if its cations' strongest Bragg peak is over half a perfect crystal's. Glassy ones have 0.15 to 0.4 of it, and some lie between.", "The hybrid's gaps of these glasses can miss those of real films by about 2 eV either way. Silica's is 9.9 eV against a measured 8.9 (Afanas'ev and Stesmans, 2000)."], "this_stack": {"electron_barrier_ev": 3.476, "hole_barrier_ev": 2.065, "r2scan_gap_at_one_k_point_ev": 1.203}, "mean_of_all_stacks": {"electron_barrier_ev": 3.276, "hole_barrier_ev": 2.265, "percent_with_a_gap": 100.0}, "partly_crystallised": false, "strongest_bragg_peak_of_the_cations": 0.291, "mean_atom_of_the_channel_faces": {"bonds_to_insulator_anions": 2.25, "bonds_to_insulator_cations": 0.188, "bonds_along_the_face": 0.0, "share_with_under_four_bonds": 0.125}, "largest_force_left_ev_angstrom": 0.155, "quench_ps": 13.8, "structure_from_learned_potential": {"lattice_angstrom": [[12.219, 0.0, 0.0], [0.0, 12.219, 0.0], [0.0, 0.0, 33.094]], "sites_fractional": [["In", 0.0096, 0.0753, 0.4661], ["In", 0.2463, 0.2796, 0.4637], ["In", 0.0187, 0.5245, 0.4616], ["In", 0.228, 0.7449, 0.4595], ["In", 0.5378, 0.0153, 0.4549], ["In", 0.7296, 0.2323, 0.463], ["In", 0.5071, 0.5454, 0.482], ["In", 0.7376, 0.7471, 0.4565], ["As", 0.127, 0.3899, 0.4126], ["As", 0.3687, 0.1268, 0.4187], ["As", 0.11, 0.8906, 0.4191], ["As", 0.3807, 0.6294, 0.4206], ["As", 0.6119, 0.3859, 0.4248], ["As", 0.8742, 0.1441, 0.4101], ["As", 0.6246, 0.8714, 0.408], ["As", 0.8785, 0.6306, 0.4156], ["In", 0.0078, 0.2592, 0.3664], ["In", 0.2476, 0.997, 0.3699], ["In", 0.0047, 0.7575, 0.3691], ["In", 0.2602, 0.5094, 0.369], ["In", 0.5021, 0.2557, 0.3717], ["In", 0.7561, 0.0038, 0.3674], ["In", 0.4934, 0.7444, 0.3674], ["In", 0.7455, 0.4939, 0.3723], ["As", 0.125, 0.125, 0.3231], ["As", 0.375, 0.375, 0.3231], ["As", 0.125, 0.625, 0.3231], ["As", 0.375, 0.875, 0.3231], ["As", 0.625, 0.125, 0.3231], ["As", 0.875, 0.375, 0.3231], ["As", 0.625, 0.625, 0.3231], ["As", 0.875, 0.875, 0.3231], ["In", 0.0, 0.0, 0.2769], ["In", 0.25, 0.25, 0.2769], ["In", 0.0, 0.5, 0.2769], ["In", 0.25, 0.75, 0.2769], ["In", 0.5, 0.0, 0.2769], ["In", 0.75, 0.25, 0.2769], ["In", 0.5, 0.5, 0.2769], ["In", 0.75, 0.75, 0.2769], ["As", 0.125, 0.375, 0.2308], ["As", 0.375, 0.125, 0.2308], ["As", 0.125, 0.875, 0.2308], ["As", 0.375, 0.625, 0.2308], ["As", 0.625, 0.375, 0.2308], ["As", 0.875, 0.125, 0.2308], ["As", 0.625, 0.875, 0.2308], ["As", 0.875, 0.625, 0.2308], ["In", 0.0, 0.25, 0.1846], ["In", 0.25, 0.0, 0.1846], ["In", 0.0, 0.75, 0.1846], ["In", 0.25, 0.5, 0.1846], ["In", 0.5, 0.25, 0.1846], ["In", 0.75, 0.0, 0.1846], ["In", 0.5, 0.75, 0.1846], ["In", 0.75, 0.5, 0.1846], ["As", 0.125, 0.125, 0.1385], ["As", 0.375, 0.375, 0.1385], ["As", 0.125, 0.625, 0.1385], ["As", 0.375, 0.875, 0.1385], ["As", 0.625, 0.125, 0.1385], ["As", 0.875, 0.375, 0.1385], ["As", 0.625, 0.625, 0.1385], ["As", 0.875, 0.875, 0.1385], ["In", 0.9993, 0.9973, 0.0911], ["In", 0.2524, 0.252, 0.0914], ["In", 0.9952, 0.504, 0.09], ["In", 0.2521, 0.7469, 0.0884], ["In", 0.5023, 0.002, 0.0927], ["In", 0.7419, 0.2611, 0.0905], ["In", 0.4953, 0.5046, 0.0901], ["In", 0.7536, 0.7472, 0.0913], ["As", 0.1248, 0.3731, 0.0449], ["As", 0.3988, 0.1447, 0.0466], ["As", 0.1233, 0.8675, 0.0392], ["As", 0.3823, 0.6306, 0.0373], ["As", 0.6116, 0.3833, 0.0377], ["As", 0.885, 0.1419, 0.0466], ["As", 0.61, 0.8676, 0.0445], ["As", 0.8938, 0.6473, 0.0409], ["In", 0.0518, 0.2097, 0.9973], ["In", 0.2687, 0.0073, 0.0111], ["In", 0.0889, 0.7491, 0.9692], ["In", 0.2539, 0.4896, 0.9965], ["In", 0.4672, 0.278, 0.9836], ["In", 0.7637, 0.9911, 0.0174], ["In", 0.4911, 0.7647, 0.9824], ["In", 0.7161, 0.5607, 0.0132], ["O", 0.8761, 0.9266, 0.7184], ["O", 0.062, 0.2902, 0.9413], ["O", 0.6547, 0.6362, 0.4958], ["O", 0.4149, 0.7731, 0.7533], ["Sc", 0.345, 0.0949, 0.8574], ["O", 0.8, 0.633, 0.5597], ["O", 0.6811, 0.2408, 0.8407], ["O", 0.1745, 0.7795, 0.9104], ["Sc", 0.143, 0.1681, 0.5434], ["Sc", 0.5953, 0.8578, 0.6292], ["Sc", 0.0846, 0.6989, 0.786], ["O", 0.7904, 0.9726, 0.7948], ["Sc", 0.4812, 0.1232, 0.7497], ["O", 0.8706, 0.746, 0.8406], ["Sc", 0.0164, 0.783, 0.8734], ["O", 0.6832, 0.0914, 0.5645], ["O", 0.9356, 0.5198, 0.6155], ["Sc", 0.8616, 0.363, 0.637], ["O", 0.1323, 0.02, 0.5068], ["Sc", 0.6751, 0.7541, 0.549], ["Sc", 0.908, 0.4539, 0.7359], ["O", 0.9338, 0.9379, 0.8765], ["Sc", 0.5167, 0.0278, 0.5671], ["Sc", 0.092, 0.0221, 0.8442], ["O", 0.071, 0.8612, 0.8193], ["Sc", 0.0412, 0.252, 0.7725], ["Sc", 0.565, 0.7969, 0.7808], ["O", 0.3447, 0.4554, 0.579], ["O", 0.2366, 0.0606, 0.8152], ["Sc", 0.7287, 0.2619, 0.7284], ["O", 0.4002, 0.6319, 0.5264], ["Sc", 0.4666, 0.3731, 0.7194], ["Sc", 0.3082, 0.529, 0.639], ["O", 0.7356, 0.8684, 0.5874], ["Sc", 0.1417, 0.5047, 0.7069], ["Sc", 0.9603, 0.9286, 0.7727], ["Sc", 0.2431, 0.0231, 0.6287], ["Sc", 0.7883, 0.8853, 0.8505], ["O", 0.2955, 0.173, 0.5142], ["Sc", 0.9569, 0.2799, 0.8982], ["O", 0.4152, 0.2823, 0.7666], ["O", 0.9105, 0.392, 0.8534], ["Sc", 0.0524, 0.4769, 0.8374], ["O", 0.6081, 0.6641, 0.5977], ["Sc", 0.6215, 0.5396, 0.7723], ["Sc", 0.2582, 0.5296, 0.5316], ["O", 0.688, 0.6377, 0.6758], ["O", 0.4677, 0.7886, 0.9208], ["Sc", 0.1118, 0.3775, 0.6031], ["O", 0.2842, 0.2174, 0.8915], ["O", 0.6121, 0.3638, 0.7539], ["O", 0.8057, 0.3812, 0.6916], ["O", 0.0154, 0.7435, 0.5727], ["O", 0.2217, 0.2734, 0.5799], ["O", 0.8285, 0.1944, 0.9192], ["O", 0.5689, 0.0295, 0.6301], ["O", 0.1679, 0.1981, 0.7386], ["Sc", 0.7858, 0.0043, 0.528], ["O", 0.0081, 0.2572, 0.5678], ["Sc", 0.0146, 0.9459, 0.6835], ["Sc", 0.4168, 0.8879, 0.7115], ["Sc", 0.4843, 0.5547, 0.5806], ["O", 0.2114, 0.1453, 0.9812], ["Sc", 0.3478, 0.6188, 0.7453], ["Sc", 0.9859, 0.136, 0.6173], ["O", 0.5427, 0.6499, 0.8082], ["O", 0.1613, 0.4511, 0.8838], ["O", 0.7535, 0.1261, 0.6925], ["Sc", 0.7539, 0.5986, 0.6219], ["O", 0.8545, 0.7282, 0.6429], ["O", 0.9864, 0.5579, 0.788], ["Sc", 0.1012, 0.9014, 0.553], ["O", 0.1121, 0.0512, 0.5855], ["O", 0.8589, 0.3018, 0.7693], ["Sc", 0.2067, 0.6086, 0.898], ["Sc", 0.3658, 0.3021, 0.5557], ["O", 0.049, 0.3712, 0.7258], ["O", 0.3558, 0.0313, 0.7359], ["O", 0.7076, 0.9018, 0.6736], ["Sc", 0.6746, 0.1861, 0.9002], ["O", 0.6678, 0.6859, 0.9746], ["O", 0.2009, 0.3997, 0.6552], ["O", 0.3482, 0.3843, 0.9585], ["O", 0.2335, 0.8636, 0.5906], ["O", 0.1317, 0.3588, 0.8049], ["O", 0.5133, 0.8565, 0.5711], ["O", 0.5036, 0.7964, 0.67], ["O", 0.3572, 0.5521, 0.89], ["Sc", 0.3065, 0.3786, 0.897], ["Sc", 0.4547, 0.5378, 0.8422], ["O", 0.6055, 0.889, 0.8285], ["Sc", 0.2374, 0.7644, 0.6444], ["Sc", 0.4523, 0.1624, 0.6398], ["O", 0.2958, 0.1677, 0.6567], ["O", 0.6073, 0.4486, 0.826], ["Sc", 0.9012, 0.0397, 0.9241], ["O", 0.096, 0.9358, 0.7349], ["Sc", 0.5185, 0.6312, 0.6753], ["Sc", 0.2911, 0.3851, 0.7882], ["O", 0.7359, 0.8557, 0.5047], ["O", 0.319, 0.3961, 0.5026], ["O", 0.5627, 0.9483, 0.742], ["Sc", 0.8963, 0.8501, 0.6], ["Sc", 0.3145, 0.8832, 0.9163], ["O", 0.5106, 0.2414, 0.5855], ["Sc", 0.681, 0.2577, 0.5753], ["O", 0.5561, 0.2267, 0.9353], ["O", 0.1587, 0.6077, 0.6508], ["Sc", 0.2999, 0.0126, 0.4952], ["O", 0.9793, 0.5673, 0.7004], ["O", 0.0651, 0.8161, 0.6522], ["O", 0.7116, 0.8127, 0.898], ["O", 0.2096, 0.0073, 0.8928], ["O", 0.4012, 0.3675, 0.8425], ["Sc", 0.3611, 0.7881, 0.5596], ["O", 0.0135, 0.2873, 0.6437], ["O", 0.0302, 0.1484, 0.878], ["O", 0.8036, 0.2138, 0.6154], ["O", 0.8082, 0.9366, 0.9612], ["O", 0.3463, 0.8946, 0.9741], ["Sc", 0.1599, 0.2421, 0.681], ["O", 0.5055, 0.5441, 0.7278], ["O", 0.5672, 0.4672, 0.5364], ["O", 0.9, 0.9975, 0.6325], ["O", 0.7564, 0.3166, 0.5219], ["O", 0.182, 0.6347, 0.7449], ["O", 0.4247, 0.9741, 0.8836], ["O", 0.9207, 0.4708, 0.5123], ["Sc", 0.7759, 0.7677, 0.6981], ["Sc", 0.7342, 0.4893, 0.5351], ["Sc", 0.8458, 0.6666, 0.7896], ["O", 0.6729, 0.0831, 0.4804], ["O", 0.8808, 0.1341, 0.505], ["O", 0.3397, 0.5383, 0.8], ["O", 0.0766, 0.2371, 0.4888], ["Sc", 0.5327, 0.3002, 0.8132], ["Sc", 0.2, 0.0472, 0.7572], ["O", 0.4545, 0.9969, 0.5096], ["Sc", 0.6464, 0.0634, 0.8182], ["O", 0.1179, 0.5002, 0.5622], ["O", 0.6546, 0.1381, 0.7621], ["Sc", 0.7242, 0.9998, 0.7318], ["O", 0.17, 0.5987, 0.9587], ["O", 0.0979, 0.6433, 0.8491], ["O", 0.6817, 0.0323, 0.8789], ["O", 0.0274, 0.0856, 0.79], ["O", 0.2932, 0.9042, 0.6682], ["O", 0.7829, 0.511, 0.7779], ["Sc", 0.7767, 0.3744, 0.8176], ["O", 0.1501, 0.6112, 0.4887], ["O", 0.0908, 0.0874, 0.663], ["Sc", 0.7412, 0.0568, 0.6392], ["O", 0.9346, 0.94, 0.5496], ["O", 0.4891, 0.1273, 0.8165], ["Sc", 0.0044, 0.6549, 0.652], ["O", 0.021, 0.0683, 0.9581], ["O", 0.7075, 0.7264, 0.7559], ["O", 0.3022, 0.4409, 0.7285], ["O", 0.375, 0.0613, 0.5934], ["Sc", 0.5649, 0.8904, 0.8879], ["Sc", 0.932, 0.2923, 0.5187], ["Sc", 0.1577, 0.1442, 0.9235], ["O", 0.5079, 0.2253, 0.6936], ["O", 0.4762, 0.5038, 0.64], ["Sc", 0.9749, 0.5891, 0.5608], ["O", 0.9498, 0.7425, 0.9316], ["O", 0.3454, 0.6455, 0.6825], ["O", 0.9482, 0.7584, 0.7594], ["Sc", 0.7902, 0.7767, 0.9464], ["O", 0.7378, 0.4294, 0.5949], ["O", 0.2668, 0.8463, 0.5102], ["O", 0.3396, 0.6699, 0.601]]}, "structure_after_r2scan": {"lattice_angstrom": [[12.219, 0.0, 0.0], [0.0, 12.219, 0.0], [0.0, 0.0, 33.094]], "sites_fractional": [["In", 0.0118, 0.0447, 0.4682], ["In", 0.2433, 0.2581, 0.4651], ["In", 0.0174, 0.5033, 0.4637], ["In", 0.2253, 0.7264, 0.4636], ["In", 0.5344, 0.0104, 0.4568], ["In", 0.7163, 0.2366, 0.4613], ["In", 0.5089, 0.5409, 0.4839], ["In", 0.7348, 0.7414, 0.4568], ["As", 0.1283, 0.3777, 0.4138], ["As", 0.3661, 0.1187, 0.4186], ["As", 0.112, 0.8786, 0.421], ["As", 0.3807, 0.6247, 0.4219], ["As", 0.6076, 0.3912, 0.4232], ["As", 0.8731, 0.1376, 0.4162], ["As", 0.6275, 0.8723, 0.4093], ["As", 0.8801, 0.6222, 0.4183], ["In", 0.0005, 0.2525, 0.3687], ["In", 0.2439, 0.9931, 0.3704], ["In", 0.9998, 0.7514, 0.3701], ["In", 0.2568, 0.5055, 0.3706], ["In", 0.4999, 0.2533, 0.3723], ["In", 0.7572, 0.0057, 0.3685], ["In", 0.4932, 0.7451, 0.369], ["In", 0.7466, 0.495, 0.3722], ["As", 0.125, 0.125, 0.3231], ["As", 0.375, 0.375, 0.3231], ["As", 0.125, 0.625, 0.3231], ["As", 0.375, 0.875, 0.3231], ["As", 0.625, 0.125, 0.3231], ["As", 0.875, 0.375, 0.3231], ["As", 0.625, 0.625, 0.3231], ["As", 0.875, 0.875, 0.3231], ["In", 0.0, 0.0, 0.2769], ["In", 0.25, 0.25, 0.2769], ["In", 0.0, 0.5, 0.2769], ["In", 0.25, 0.75, 0.2769], ["In", 0.5, 0.0, 0.2769], ["In", 0.75, 0.25, 0.2769], ["In", 0.5, 0.5, 0.2769], ["In", 0.75, 0.75, 0.2769], ["As", 0.125, 0.375, 0.2308], ["As", 0.375, 0.125, 0.2308], ["As", 0.125, 0.875, 0.2308], ["As", 0.375, 0.625, 0.2308], ["As", 0.625, 0.375, 0.2308], ["As", 0.875, 0.125, 0.2308], ["As", 0.625, 0.875, 0.2308], ["As", 0.875, 0.625, 0.2308], ["In", 0.0, 0.25, 0.1846], ["In", 0.25, 0.0, 0.1846], ["In", 0.0, 0.75, 0.1846], ["In", 0.25, 0.5, 0.1846], ["In", 0.5, 0.25, 0.1846], ["In", 0.75, 0.0, 0.1846], ["In", 0.5, 0.75, 0.1846], ["In", 0.75, 0.5, 0.1846], ["As", 0.125, 0.125, 0.1385], ["As", 0.375, 0.375, 0.1385], ["As", 0.125, 0.625, 0.1385], ["As", 0.375, 0.875, 0.1385], ["As", 0.625, 0.125, 0.1385], ["As", 0.875, 0.375, 0.1385], ["As", 0.625, 0.625, 0.1385], ["As", 0.875, 0.875, 0.1385], ["In", 0.0017, 0.9932, 0.0907], ["In", 0.2531, 0.2497, 0.0915], ["In", 0.9994, 0.4994, 0.0901], ["In", 0.2532, 0.7432, 0.0882], ["In", 0.507, 0.9964, 0.0933], ["In", 0.7437, 0.2577, 0.0908], ["In", 0.4991, 0.499, 0.09], ["In", 0.7561, 0.7445, 0.0912], ["As", 0.1202, 0.3608, 0.0449], ["As", 0.3962, 0.1337, 0.0487], ["As", 0.1184, 0.8546, 0.0399], ["As", 0.3797, 0.6185, 0.039], ["As", 0.611, 0.3689, 0.0389], ["As", 0.883, 0.1341, 0.0469], ["As", 0.6099, 0.8597, 0.0453], ["As", 0.8955, 0.6401, 0.0418], ["In", 0.0518, 0.1886, 0.9983], ["In", 0.2681, 0.9914, 0.0132], ["In", 0.0919, 0.7254, 0.9702], ["In", 0.2576, 0.469, 0.998], ["In", 0.4623, 0.251, 0.9841], ["In", 0.7639, 0.9816, 0.017], ["In", 0.492, 0.7466, 0.9855], ["In", 0.7187, 0.5439, 0.0166], ["O", 0.879, 0.8953, 0.7211], ["O", 0.0594, 0.2647, 0.9423], ["O", 0.6433, 0.6421, 0.4957], ["O", 0.4177, 0.7366, 0.7551], ["Sc", 0.3467, 0.0673, 0.859], ["O", 0.7975, 0.5921, 0.5622], ["O", 0.6822, 0.2072, 0.8429], ["O", 0.1755, 0.7524, 0.9125], ["Sc", 0.1492, 0.1441, 0.5454], ["Sc", 0.6014, 0.8218, 0.6313], ["Sc", 0.0836, 0.6663, 0.7877], ["O", 0.7907, 0.9383, 0.7976], ["Sc", 0.4823, 0.0898, 0.7518], ["O", 0.8692, 0.7109, 0.8441], ["Sc", 0.0147, 0.7502, 0.8751], ["O", 0.6909, 0.0484, 0.5666], ["O", 0.9524, 0.4618, 0.616], ["Sc", 0.8639, 0.3221, 0.6383], ["O", 0.1409, 0.9975, 0.5088], ["Sc", 0.684, 0.7246, 0.5509], ["Sc", 0.908, 0.4194, 0.7364], ["O", 0.9339, 0.9047, 0.8792], ["Sc", 0.5235, 0.9948, 0.5681], ["Sc", 0.0922, 0.9893, 0.8466], ["O", 0.0699, 0.8287, 0.8222], ["Sc", 0.0407, 0.2191, 0.7742], ["Sc", 0.5673, 0.762, 0.783], ["O", 0.3505, 0.4298, 0.5802], ["O", 0.2368, 0.0281, 0.8181], ["Sc", 0.7281, 0.2263, 0.7292], ["O", 0.3975, 0.6106, 0.5289], ["Sc", 0.468, 0.3384, 0.7218], ["Sc", 0.3111, 0.4942, 0.6407], ["O", 0.7535, 0.8369, 0.5898], ["Sc", 0.1419, 0.4713, 0.7087], ["Sc", 0.9593, 0.8961, 0.7755], ["Sc", 0.2486, 0.9895, 0.6328], ["Sc", 0.7879, 0.8515, 0.8532], ["O", 0.303, 0.148, 0.5164], ["Sc", 0.9546, 0.2496, 0.8993], ["O", 0.4168, 0.2481, 0.7689], ["O", 0.9112, 0.3599, 0.8546], ["Sc", 0.0541, 0.4445, 0.8389], ["O", 0.612, 0.6418, 0.6019], ["Sc", 0.6231, 0.5059, 0.7738], ["Sc", 0.2592, 0.5015, 0.5328], ["O", 0.6852, 0.6025, 0.6803], ["O", 0.4665, 0.7642, 0.9247], ["Sc", 0.108, 0.347, 0.606], ["O", 0.2863, 0.1888, 0.8948], ["O", 0.6145, 0.3295, 0.7565], ["O", 0.8075, 0.3438, 0.6931], ["O", 0.0119, 0.6772, 0.5864], ["O", 0.2276, 0.2465, 0.5825], ["O", 0.8289, 0.1635, 0.9218], ["O", 0.577, 0.9951, 0.6321], ["O", 0.1686, 0.1643, 0.741], ["Sc", 0.8123, 0.9555, 0.5404], ["O", 0.0116, 0.2267, 0.5699], ["Sc", 0.0188, 0.9123, 0.6868], ["Sc", 0.4175, 0.8539, 0.7143], ["Sc", 0.4841, 0.5334, 0.5827], ["O", 0.2134, 0.1309, 0.9837], ["Sc", 0.3483, 0.5827, 0.748], ["Sc", 0.9945, 0.1001, 0.6194], ["O", 0.543, 0.6155, 0.8103], ["O", 0.1621, 0.4228, 0.8864], ["O", 0.7543, 0.0896, 0.6945], ["Sc", 0.7451, 0.5628, 0.6256], ["O", 0.8519, 0.6823, 0.6464], ["O", 0.987, 0.526, 0.7907], ["Sc", 0.1222, 0.8818, 0.5542], ["O", 0.1245, 0.0251, 0.5876], ["O", 0.86, 0.2659, 0.7709], ["Sc", 0.2083, 0.5798, 0.899], ["Sc", 0.3691, 0.2746, 0.5567], ["O", 0.051, 0.3394, 0.7292], ["O", 0.3571, 0.9965, 0.7395], ["O", 0.7122, 0.8625, 0.6765], ["Sc", 0.6756, 0.1547, 0.9022], ["O", 0.6663, 0.6714, 0.9803], ["O", 0.2028, 0.3665, 0.6574], ["O", 0.3492, 0.3625, 0.9607], ["O", 0.2373, 0.8298, 0.595], ["O", 0.1321, 0.3227, 0.8083], ["O", 0.5239, 0.8247, 0.5721], ["O", 0.5022, 0.767, 0.6711], ["O", 0.3591, 0.522, 0.8918], ["Sc", 0.3075, 0.351, 0.8982], ["Sc", 0.457, 0.5033, 0.8439], ["O", 0.6074, 0.8551, 0.8312], ["Sc", 0.2401, 0.7292, 0.6469], ["Sc", 0.46, 0.1255, 0.6412], ["O", 0.3031, 0.1332, 0.6598], ["O", 0.6084, 0.4152, 0.8279], ["Sc", 0.9098, 0.013, 0.9253], ["O", 0.097, 0.9003, 0.7388], ["Sc", 0.5161, 0.6014, 0.6786], ["Sc", 0.2909, 0.3493, 0.7898], ["O", 0.7507, 0.8355, 0.5081], ["O", 0.3184, 0.3693, 0.5044], ["O", 0.5639, 0.9124, 0.7449], ["Sc", 0.915, 0.8046, 0.6073], ["Sc", 0.3144, 0.8589, 0.9189], ["O", 0.5157, 0.2033, 0.5864], ["Sc", 0.6856, 0.2102, 0.5746], ["O", 0.5604, 0.1992, 0.9391], ["O", 0.1637, 0.5741, 0.6532], ["Sc", 0.3054, 0.9922, 0.4957], ["O", 0.9801, 0.5304, 0.7008], ["O", 0.0563, 0.7807, 0.654], ["O", 0.7111, 0.7862, 0.9021], ["O", 0.2091, 0.9799, 0.8962], ["O", 0.4029, 0.3337, 0.845], ["Sc", 0.367, 0.7614, 0.5623], ["O", 0.0176, 0.2476, 0.6471], ["O", 0.0267, 0.1129, 0.8824], ["O", 0.8077, 0.1738, 0.6164], ["O", 0.8139, 0.914, 0.9642], ["O", 0.3456, 0.8769, 0.9772], ["Sc", 0.1659, 0.2073, 0.683], ["O", 0.5046, 0.5082, 0.7304], ["O", 0.5726, 0.4561, 0.5365], ["O", 0.908, 0.9636, 0.6349], ["O", 0.7618, 0.2823, 0.5238], ["O", 0.1823, 0.5986, 0.7479], ["O", 0.4247, 0.9471, 0.886], ["O", 0.9222, 0.4338, 0.5119], ["Sc", 0.7817, 0.7289, 0.7013], ["Sc", 0.7371, 0.4485, 0.54], ["Sc", 0.8463, 0.6309, 0.7926], ["O", 0.6316, 0.1145, 0.4858], ["O", 0.8966, 0.0844, 0.5135], ["O", 0.3396, 0.502, 0.8024], ["O", 0.0801, 0.2084, 0.49], ["Sc", 0.5342, 0.2674, 0.815], ["Sc", 0.2011, 0.0131, 0.7597], ["O", 0.4564, 0.9644, 0.5106], ["Sc", 0.6478, 0.0304, 0.8201], ["O", 0.1231, 0.4621, 0.5623], ["O", 0.6552, 0.1037, 0.7642], ["Sc", 0.7249, 0.9639, 0.7336], ["O", 0.1717, 0.5748, 0.9607], ["O", 0.099, 0.6129, 0.8511], ["O", 0.6789, 0.0014, 0.8816], ["O", 0.0275, 0.0526, 0.7933], ["O", 0.2876, 0.8682, 0.6732], ["O", 0.7846, 0.4755, 0.7795], ["Sc", 0.7779, 0.3392, 0.8181], ["O", 0.1479, 0.5917, 0.4919], ["O", 0.0989, 0.051, 0.6655], ["Sc", 0.7482, 0.0188, 0.6411], ["O", 0.96, 0.8832, 0.5552], ["O", 0.4899, 0.0945, 0.8189], ["Sc", 0.0077, 0.6128, 0.6493], ["O", 0.0253, 0.041, 0.9624], ["O", 0.7088, 0.6902, 0.759], ["O", 0.3028, 0.4052, 0.7308], ["O", 0.383, 0.0201, 0.5977], ["Sc", 0.5644, 0.862, 0.8899], ["Sc", 0.9344, 0.2523, 0.5195], ["Sc", 0.1587, 0.1178, 0.9254], ["O", 0.512, 0.191, 0.6963], ["O", 0.4805, 0.4766, 0.6414], ["Sc", 0.9749, 0.5393, 0.5623], ["O", 0.9501, 0.7161, 0.9349], ["O", 0.3458, 0.6107, 0.6853], ["O", 0.9452, 0.7252, 0.7622], ["Sc", 0.7922, 0.7544, 0.95], ["O", 0.7387, 0.3934, 0.5982], ["O", 0.2662, 0.8236, 0.5148], ["O", 0.3483, 0.6422, 0.6045]]}, "definitions": "The barrier for holes is the channel's valence edge less the insulator's, and that for electrons is the insulator's conduction edge less the channel's. By our own rule, the glass's valence edge passes over one filled level for every 20 anions, which in oxides usually puts it 0.2 to 0.7 eV under the highest, and with nitrogen can put it further. Its conduction edge passes over up to as many empty levels that are spread over fewer than ten atoms.", "run_times": ["r²SCAN and HSE06 on the channel's crystal in our DFT code (8 atoms): 52 s on 16 vCPUs (AMD EPYC).", "melt, quench and vibrations of the glass with PET-MAD, 6 runs (105 atoms): 959 to 2,937 s each on 4 vCPUs (AMD EPYC, Intel Xeon).", "r²SCAN relaxation of the glass in our DFT code, 6 runs (105 atoms): 75 to 466 s each on 16 vCPUs (AMD EPYC, Intel Xeon).", "levels of the glass in our DFT code, once with HSE06 and twice with dielectric-dependent PBE0, 6 runs (105 atoms): 253 to 497 s each on 16 vCPUs (AMD EPYC).", "melt and quench of the insulator on the channel with PET-MAD, 10 runs (260 atoms): 1,104 to 1,432 s each on 16 vCPUs (AMD EPYC).", "r²SCAN relaxation of the stack in our DFT code, 10 runs (260 atoms): 466 to 978 s each on 16 vCPUs (Intel Xeon)."]}